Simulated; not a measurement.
{"formula": "LiCdSb", "space_group": "F-43m", "property": "Mössbauer parameters", "of": {"nucleus": "121Sb"}, "method": {"name": "r²SCAN+rVV10", "program": "dft", "known_error": "In our tests its isomer shifts missed 16 measured ones by 0.5 mm/s on average, and its quadrupole couplings missed 83 measured ones of various elements, three of them Sb's, by 10% in the median."}, "notes": ["The parameters are for atoms at rest. Velocities are for the γ ray of 37.13 keV.", "The isomer shift is against InSb, from the density at the nucleus by a straight line that is fitted to the measured shifts of 16 sites. In our tests that line put InSb itself at +0.47 mm/s, and not at zero. How well it ranks similar crystals hasn't been tested.", "The values leave out spin–orbit coupling.", "The remaining notes are on the crystal's structure and ground state.", "Without spin–orbit coupling, a narrow gap in r²SCAN+rVV10 of a compound of Sb, Te, Hg or Tl can be too wide as well as too narrow.", "With spin–orbit coupling a gap in r²SCAN+rVV10 is usually too narrow, so it needn't be nearer the real one than the gap without."], "structure": {"cell": {"a": 6.648}, "sites": [["Li", "4a", 0, 0, 0], ["Cd", "4b", 0.5, 0.5, 0.5], ["Sb", "4c", 0.25, 0.25, 0.25]], "relaxed_in": "r²SCAN+rVV10", "starting_structure": "a calculated one from the Open Quantum Materials Database"}, "values": {"sites": {"Sb": {"isomer_shift_mm_per_s": 1.3, "quadrupole_coupling_mm_per_s": 0}}}, "ground_state": {"method": "r²SCAN+rVV10", "program": "dft", "energy_above_hull_meV_per_atom": 0, "magnetic_order": "none"}, "notes_on_the_results": {"notes": ["By Löwdin's projections, Sb's valence shell holds 1.73 s and 4.75 p electrons. These counts move charge from anions to cations, so they compare only between sites with like neighbours, and to about 0.03 electron. In a few test crystals an s electron was worth about −19 mm/s of shift, and a p electron +1."]}, "run_times": {"this_property": ["r²SCAN+rVV10 single point with electric field gradients (3 atoms, 8×8×8 k-mesh): 4 s on 4 vCPUs (AMD EPYC).", "r²SCAN+rVV10 single point (3 atoms, 8×8×8 k-mesh): 3 s on 4 vCPUs (AMD EPYC).", "Together these used 28 vCPU-seconds."]}}